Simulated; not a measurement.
{"film": "amorphous Al₂O₃", "guest": "Hf", "method": "Plane-wave PAW DFT in our DFT code, at Γ, in fixed periodic cells with one added atom of the guest. Many starts were proposed by a learned potential, and r²SCAN found every structure here, with a cutoff of 330 eV, coarse grids and a held total spin. Energies are single points at those structures, with a free spin and the program's search for lower electronic states, in r²SCAN, r²SCAN+rVV10 and PBEsol at 570 eV, and in HSE06 and DD-PBE0 at 510 eV. (The cutoffs are smooth, and the program's warnings quote their upper ends, 10% higher.) Another method may prefer another site, spin or path than r²SCAN's. DD-PBE0 is PBE0 with 1/ε∞ of exact exchange, here 0.36. A full shell with a wide gap was tested for a magnetic state only in r²SCAN. There is no spin–orbit coupling, and no thermal or zero-point term. A cell's highest filled and lowest empty Kohn–Sham levels are given where they lie at the guest, shifted for its images, which can put them outside the gap.", "cells": "The film is modelled by 6 periodic cells, with no surface, which were chosen from 8 for a low energy and a wide gap. First the learned potential PET-MAD-S 1.6 quenched them from the melt at a median rate of about 60 K/ps, with springs to keep hot anions from pairing. r²SCAN, in an earlier build of our DFT code, then aged each by keeping whichever of over 100 local disturbances lowered it, and r²SCAN+rVV10 relaxed it to zero stress. This record uses 4 of them.", "check_against_measurements": "We found no measured energy of solution or charge level to check these against. Ten ions' bonds in silica, two silicate glasses and As₂Se₃ were a mean of 3.7% from those in X-ray absorption, and mostly too long, which missed our mark of 3%. The measured ions have compensating charges nearby, which these lack, and six are in a glass of another composition.", "known_errors": "Cells scatter by a median 0.14 eV, and in 10 trials another seed's first search moved the stablest energy by a mean of 0.15 eV (each about 6% of a typical one), and at worst by 0.65 eV. In cells four times as large, 9 energies at charge +1 moved by a mean of 0.02 eV (about 1%), 16 at +2 by 0.10 eV (2%), and 10 at higher charges by 0.25 eV (5%), and at worst by 0.53 eV. About a tenth of charged sites have a potential that is centred away from the guest, and can be further off. VASP's r²SCAN, at the same structures, differed from 21 energies of solution by a mean of 0.04 eV (1.5%). A search twice as hard found a site over 0.1 eV lower for 16 of 81 charges, and ended that much higher for 3. Real films have rarer and deeper sites, and other defects, than a few small cells do, and their density may differ.", "film_alone": {"atoms_in_a_cell": {"Al": 44, "O": 66}, "density_g_per_cm3": 3.18, "r²SCAN_permittivity_at_Γ_as_a_median_of_three_cells": {"static": 7.99, "optical": 2.79}, "gap_at_Γ_eV": {"r²SCAN": 4.46, "r²SCAN+rVV10": 4.38, "PBEsol": 3.7, "HSE06": 5.53, "DD-PBE0": 7.41}}, "definitions": "An energy of solution is that of moving one atom from its own crystal (hcp Hf, relaxed in each semilocal method on a dense mesh), or from the vacuum, to the lowest site found in a cell. Any electrons go to or from the middle of that method's gap. A real contact sets another Fermi level, and each eV higher adds the charge × 1 eV, so a negative energy needn't mean that the metal dissolves. A charge is the whole cell's, and needn't be the guest's oxidation state. Its images are corrected by Kumagai and Oba's scheme. Charges from 0 to +4 were tried. A learned potential relaxed over 100 starts in a cell, in its voids and its bonds, and at each charge r²SCAN relaxed the lowest few and some others. In cell 1 r²SCAN also started from low sites found there for Pb and Tl. In cell 2 r²SCAN also started from low sites found there for Nb, Mn and Mg. In cell 3 r²SCAN also started from low sites found there for Mo and Rh. In cell 4 r²SCAN also started from low sites found there for Y, Zr and Pd. The guest replaces no atom, so a slow reaction with the film could end lower. A charge has values only if r²SCAN leaves no loose electron, hole or spin in the film in at least half of the cells, though the film's own bonds may take up or give a pair of electrons. A level under 0 or over the gap lies in a band. Two of the film's atoms count as bonded up to 0.33 Å over their covalent radii's sum, unless both are Si, Ge, B or P and they share two or more N, O or C neighbours. A bond is listed as broken or made only if their distance also changes by over 0.5 Å, and a metal's contacts with metals, Si or Ge aren't listed.", "stablest_charge_at_mid-gap": {"r²SCAN": "+4", "r²SCAN+rVV10": "+4", "PBEsol": "+4", "HSE06": "+4", "DD-PBE0": "+4"}, "its_mean_energy_of_solution_eV": {"from_its_crystal": {"r²SCAN": -2.38, "r²SCAN+rVV10": -2.68, "PBEsol": -2.57}, "from_the_free_atom": {"r²SCAN": -8.74, "r²SCAN+rVV10": -9.37, "PBEsol": -9.63, "HSE06": -9.63, "DD-PBE0": -10.48}}, "references'_moments_μB": {"the_free_atom": 2.0}, "mean_charge_levels_over_the_valence_edge_eV": {"r²SCAN": {"+4/+3": 2.79, "+3/+2": 2.89, "+2/0": 3.61}, "r²SCAN+rVV10": {"+4/+3": 2.75, "+3/+2": 2.91, "+2/0": 3.58}, "PBEsol": {"+4/+3": 2.4, "+3/+2": 2.51, "+2/0": 3.17}, "HSE06": {"+4/+2": 3.66, "+2/0": 4.47}, "DD-PBE0": {"+4/+2": 4.77, "+2/0": 5.63}}, "methods_agree_on": {"the_stablest_charge": true, "the_sign_from_its_crystal": true, "the_sign_from_the_free_atom": true}, "by_charge": {"0": {"mean_from_its_crystal_eV": {"r²SCAN": 1.6, "r²SCAN+rVV10": 1.37, "PBEsol": 1.28}, "mean_from_the_free_atom_eV": {"r²SCAN": -4.76, "r²SCAN+rVV10": -5.32, "PBEsol": -5.78, "HSE06": -4.43, "DD-PBE0": -4.5}, "r²SCAN_lowest_sites": {"cell 1": {"from_its_crystal_eV": 2.42, "film's_bonds_changed": {"broken": {"Al–O": 4}, "made": {"Al–O": 2}}, "neighbours_Å": "O 2.02, O 2.08, O 2.09, O 2.21, O 2.35, Al 2.68", "cell's_moment_μB": 0, "highest_filled_level": {"over_the_film's_valence_edge_eV": 3.71, "share_on_the_guest": 0.25}, "atoms_within_3.6_Å_of_the_guest_xyz": "O 0.08 -1.43 1.43; O -1.33 0.79 -1.39; O 0.32 -1.51 -1.41; O 0.07 2.17 0.38; O -1.16 0.69 1.93; Al 2.41 0.92 0.71; Al 0.19 1.98 2.16; Al -0.11 -0.43 2.97; O -2.41 -1.71 -1.10; O 1.06 2.09 -2.18; Al 1.17 2.97 -0.66; Al -0.62 1.68 -2.72; Al -2.96 0.10 -1.35; Al -1.10 -2.37 -2.09; Al 1.67 -2.63 -1.24; O -3.41 -0.14 0.42; Al 1.15 -2.76 1.90; Al -2.92 0.98 1.81"}, "cell 2": {"from_its_crystal_eV": 2.06, "film's_bonds_changed": {"broken": {"Al–O": 13}, "made": {"Al–O": 13}}, "neighbours_Å": "O 1.96, O 2.05, O 2.06, O 2.21, O 2.47, O 2.93, Al 3.01", "cell's_moment_μB": 0, "atoms_within_3.6_Å_of_the_guest_xyz": "O 0.64 -1.82 -0.30; O -0.10 0.44 2.00; O 1.37 1.48 -0.43; O -0.50 0.38 -2.12; O -1.44 1.98 0.32; O 2.77 -0.67 0.68; Al -2.83 0.80 0.04; Al 2.86 0.43 -0.71; Al -2.51 -1.57 -0.54; Al -1.43 1.65 2.27; O 2.35 -0.80 -1.97; O 1.12 -1.85 2.48; Al 2.08 -2.35 1.01; Al -0.65 -1.08 -3.08; O -1.69 -2.00 -2.08; Al 1.16 -0.17 3.21; Al 1.60 -2.52 -1.81; O -1.58 -2.20 2.21; O -2.91 0.69 1.89"}, "cell 3": {"from_its_crystal_eV": 1.34, "film's_bonds_changed": {"broken": {"Al–O": 18}, "made": {"Al–O": 16}}, "neighbours_Å": "O 2.03, O 2.07, O 2.14, O 2.14, O 2.26, O 2.44, O 2.56", "cell's_moment_μB": 0, "atoms_within_3.6_Å_of_the_guest_xyz": "O 0.29 1.94 -0.51; O -1.14 -0.46 -1.66; O 1.75 0.15 1.22; O 0.58 -2.04 0.30; O 1.40 -0.40 -1.73; O -1.06 1.53 1.57; O -0.30 -1.03 2.32; Al -2.51 -0.85 -0.60; Al 1.55 -1.48 1.99; Al -1.53 -2.20 1.44; Al 0.10 -0.75 -3.00; Al 0.26 2.92 1.08; Al -0.74 0.50 3.01; Al 1.11 -2.71 -1.22; Al -2.87 1.60 0.89; Al 3.32 0.57 0.57; Al 1.69 2.83 -1.25; O 3.10 1.50 -0.98"}, "cell 4": {"from_its_crystal_eV": 0.57, "film's_bonds_changed": {"broken": {"Al–O": 18}, "made": {"Al–O": 17}}, "neighbours_Å": "O 1.88, O 2.01, O 2.15, O 2.22, O 2.32, Al 3.08", "cell's_moment_μB": 0, "highest_filled_level": {"over_the_film's_valence_edge_eV": 2.28, "share_on_the_guest": 0.26}}}}, "+2": {"mean_from_its_crystal_eV": {"r²SCAN": -1.16, "r²SCAN+rVV10": -1.41, "PBEsol": -1.35}, "mean_from_the_free_atom_eV": {"r²SCAN": -7.52, "r²SCAN+rVV10": -8.09, "PBEsol": -8.41, "HSE06": -7.83, "DD-PBE0": -8.35}, "r²SCAN_lowest_sites": {"cell 1": {"from_its_crystal_eV": -0.45, "charge_correction_in_that_eV": 0.94, "film's_bonds_changed": {"broken": {"Al–O": 7}, "made": {"Al–O": 3}}, "neighbours_Å": "O 1.98, O 2.02, O 2.07, O 2.17, O 2.18, O 2.26, O 2.72, O 2.98", "guest's_Bader_charge_e": 2.69, "cell's_moment_μB": 0, "atoms_within_3.6_Å_of_the_guest_xyz": "O -0.50 1.47 -1.23; O -1.07 -1.53 -0.77; O 1.27 -0.92 -1.35; O 1.58 -0.55 1.38; O -2.12 0.35 0.37; O -0.30 1.06 1.97; O 1.78 1.97 0.61; Al -2.47 -1.54 0.54; O -1.33 -1.81 1.96; Al 0.10 -2.12 -2.09; Al -2.50 1.13 -1.28; Al 0.85 0.03 3.08; Al 3.07 0.51 0.84; Al -2.18 1.32 1.97; Al 0.93 2.38 2.14; Al 0.34 2.21 -2.58; Al 2.71 -1.98 -1.26"}, "cell 2": {"from_its_crystal_eV": -0.42, "charge_correction_in_that_eV": 0.87, "film's_bonds_changed": {"broken": {"Al–O": 6}, "made": {"Al–O": 4}}, "guest's_Bader_charge_e": 2.42, "cell's_moment_μB": 0, "highest_filled_level": {"over_the_film's_valence_edge_eV": 1.21, "share_on_the_guest": 0.17}, "lowest_empty_level": {"over_the_film's_valence_edge_eV": 3.74, "share_on_the_guest": 0.3}, "atoms_within_3.6_Å_of_the_guest_xyz": "O -1.83 -0.96 -0.20; O -0.91 0.80 -1.69; O 0.38 -1.92 0.78; O 0.52 1.79 1.01; O -0.79 -0.09 2.16; O 1.95 -0.23 1.47; Al -1.82 -0.67 -1.98; Al 0.83 0.69 2.56; Al -1.25 -2.46 0.51; O 1.35 1.96 -1.50; Al 0.90 -1.42 -2.45; Al 2.06 -2.15 1.23; Al 1.95 2.60 0.21; Al -0.10 2.07 -2.65; O 2.36 -0.43 -2.60; O -2.12 2.38 1.56; O 3.26 1.45 -0.14"}, "cell 3": {"from_its_crystal_eV": -2.29, "charge_correction_in_that_eV": 0.71, "film's_bonds_changed": {"broken": {"Al–O": 15}, "made": {"Al–O": 15}}, "neighbours_Å": "O 1.99, O 2.06, O 2.19, O 2.24, O 2.30, O 2.43, O 2.46", "cell's_moment_μB": 0, "atoms_within_3.6_Å_of_the_guest_xyz": "O 0.46 1.89 -0.42; O -1.13 -0.58 -1.62; O 0.65 -2.08 0.22; O 1.81 0.05 1.32; O 1.45 -0.40 -1.74; O -0.89 1.53 1.66; O -0.36 -1.11 2.17; Al -2.59 -0.84 -0.62; Al 1.48 -1.65 1.77; Al 0.09 -0.84 -2.92; Al 0.35 2.83 1.17; Al -0.62 0.42 3.02; Al -2.73 1.39 0.82; Al -1.45 -2.44 1.58; Al 1.18 -2.86 -1.22; Al 3.39 0.47 0.65; Al 1.85 2.75 -1.17; O -2.51 -2.52 0.14"}, "cell 4": {"from_its_crystal_eV": -1.46, "charge_correction_in_that_eV": 0.81, "film's_bonds_changed": {"broken": {"Al–O": 18}, "made": {"Al–O": 17}}, "neighbours_Å": "O 1.95, O 2.15, O 2.25, O 2.42, O 2.51, Al 2.98", "guest's_Bader_charge_e": 1.66, "cell's_moment_μB": 0, "highest_filled_level": {"over_the_film's_valence_edge_eV": 1.61, "share_on_the_guest": 0.42}, "atoms_within_3.6_Å_of_the_guest_xyz": "O -1.77 0.36 -0.74; O 1.80 -1.17 0.10; O -0.43 1.11 1.91; O -0.93 -1.91 -1.16; O 0.87 -0.59 -2.28; Al 0.75 2.72 -0.95; O 2.33 0.93 1.69; O -0.95 2.93 -0.61; Al 1.04 0.96 2.83; Al -2.58 -1.09 -1.54; Al 2.27 -1.72 -1.55; Al -2.45 2.07 -0.95; Al 3.08 -0.61 1.18; Al 1.97 0.76 -2.70; Al -0.39 -1.65 -3.06"}}}, "+3": {"mean_from_its_crystal_eV": {"r²SCAN": -1.82, "r²SCAN+rVV10": -2.12, "PBEsol": -2.01}, "mean_from_the_free_atom_eV": {"r²SCAN": -8.18, "r²SCAN+rVV10": -8.81, "PBEsol": -9.08, "HSE06": -8.67, "DD-PBE0": -9.28}, "r²SCAN_lowest_sites": {"cell 1": {"from_its_crystal_eV": -1.13, "charge_correction_in_that_eV": 1.77, "film's_bonds_changed": {"broken": {"Al–O": 10}, "made": {"Al–O": 6}}, "neighbours_Å": "O 2.01, O 2.02, O 2.10, O 2.20, O 2.28, O 2.63", "guest's_Bader_charge_e": 2.28, "cell's_moment_μB": 1.0, "guest's_Hirshfeld_moment_μB": 0.52, "highest_filled_level": {"over_the_film's_valence_edge_eV": 2.38, "share_on_the_guest": 0.46}}, "cell 2": {"charge_correction_in_that_eV": 1.83, "film's_bonds_changed": {"broken": {"Al–O": 8}, "made": {"Al–O": 9}}, "neighbours_Å": "O 2.00, O 2.03, O 2.16, O 2.23, O 2.36, O 3.01", "guest's_Bader_charge_e": 2.25, "cell's_moment_μB": 1.0, "guest's_Hirshfeld_moment_μB": 0.58, "highest_filled_level": {"over_the_film's_valence_edge_eV": 1.91, "share_on_the_guest": 0.51}, "atoms_within_3.6_Å_of_the_guest_xyz": "O 0.22 -0.75 1.84; O 1.24 -1.32 -0.92; O 0.33 2.12 -0.19; O -1.94 0.70 -0.83; O 0.38 0.60 -2.25; O -2.40 -0.50 1.74; O -0.74 -2.91 0.36; Al -1.41 0.51 -2.65; Al 1.68 -0.54 -2.52; Al 0.74 -2.98 -0.60; Al -3.22 -0.30 0.04; Al 0.48 2.50 -2.00; Al 2.03 2.53 0.30; Al -1.26 -0.91 3.12; O 1.75 2.25 2.06; O 3.30 1.23 0.04; Al 1.45 -1.61 2.79; Al -2.17 2.64 -0.91"}, "cell 3": {"from_its_crystal_eV": -2.79, "charge_correction_in_that_eV": 1.62, "film's_bonds_changed": {"broken": {"Al–O": 15}, "made": {"Al–O": 13}}, "neighbours_Å": "O 2.00, O 2.06, O 2.15, O 2.20, O 2.20, O 2.46, O 2.48", "guest's_Bader_charge_e": 2.3, "cell's_moment_μB": 1.0, "guest's_Hirshfeld_moment_μB": 0.4, "highest_filled_level": {"over_the_film's_valence_edge_eV": 1.89, "share_on_the_guest": 0.34}, "atoms_within_3.6_Å_of_the_guest_xyz": "O 0.35 1.93 -0.36; O -1.23 -0.51 -1.58; O 0.59 -2.06 0.27; O 1.70 0.09 1.38; O 1.34 -0.34 -1.71; O -1.14 1.48 1.60; O -0.48 -1.06 2.19; Al 1.37 -1.61 1.83; Al -2.66 -0.89 -0.64; Al -0.02 -0.81 -2.90; Al 0.17 2.87 1.19; Al -0.74 0.47 3.04; Al 1.07 -2.86 -1.18; Al -1.53 -2.43 1.67; Al 3.30 0.52 0.73; Al -2.90 1.62 1.00; Al 1.73 2.81 -1.10; O -2.59 -2.44 0.24"}, "cell 4": {"from_its_crystal_eV": -1.82, "charge_correction_in_that_eV": 1.8, "film's_bonds_changed": {"broken": {"Al–O": 16}, "made": {"Al–O": 20}}, "guest's_Bader_charge_e": 2.3, "cell's_moment_μB": 1.0, "guest's_Hirshfeld_moment_μB": 0.59, "highest_filled_level": {"over_the_film's_valence_edge_eV": 2.16, "share_on_the_guest": 0.53}}}}, "+4": {"mean_from_its_crystal_eV": {"r²SCAN": -2.38, "r²SCAN+rVV10": -2.68, "PBEsol": -2.57}, "mean_from_the_free_atom_eV": {"r²SCAN": -8.74, "r²SCAN+rVV10": -9.37, "PBEsol": -9.63, "HSE06": -9.63, "DD-PBE0": -10.48}, "r²SCAN_lowest_sites": {"cell 1": {"charge_correction_in_that_eV": 2.92, "film's_bonds_changed": {"broken": {"Al–O": 9}, "made": {"Al–O": 6}}, "neighbours_Å": "O 1.87, O 2.07, O 2.10, O 2.21, O 2.24, O 2.81", "guest's_Bader_charge_e": 2.68, "cell's_moment_μB": 0, "atoms_within_3.6_Å_of_the_guest_xyz": "O -0.79 -1.10 -1.30; O 0.63 1.35 -1.43; O 1.48 -1.34 0.66; O -1.48 -0.11 1.64; O -1.78 1.20 -0.65; O 1.67 2.05 0.94; Al -1.01 1.50 -2.19; O 2.17 -0.77 -2.02; Al -2.89 0.93 0.66; Al -2.41 -1.90 1.03; Al 1.37 2.89 -0.64; O -0.85 -2.84 1.41; Al 0.95 -2.91 1.28; Al 3.00 -1.41 -0.49; Al -2.26 -1.90 -1.90; O 3.49 0.41 -0.27; O -0.27 3.55 -0.26"}, "cell 2": {"from_its_crystal_eV": -1.98, "charge_correction_in_that_eV": 3.11, "film's_bonds_changed": {"broken": {"Al–O": 6}, "made": {"Al–O": 5}}, "neighbours_Å": "O 1.95, O 2.09, O 2.12, O 2.12, O 2.20, O 2.39, O 2.40", "guest's_Bader_charge_e": 2.68, "cell's_moment_μB": 0, "atoms_within_3.6_Å_of_the_guest_xyz": "O 0.99 -1.60 -0.48; O -1.95 -0.67 -0.34; O 0.45 1.76 1.08; O -0.73 -0.34 1.97; O -0.27 -0.13 -2.18; O 1.83 -0.36 1.49; O 1.12 1.65 -1.34; Al 0.72 0.58 2.58; Al -2.01 -0.31 -2.14; Al 0.84 -1.50 -2.45; Al 2.06 -2.19 0.93; Al 1.89 2.53 0.27; Al -0.10 1.74 -2.70; Al -2.42 -2.33 0.16; O 3.18 1.36 -0.09; O -1.89 1.63 -2.44; O 2.30 -0.56 -2.64; Al 2.88 0.98 -1.85"}, "cell 3": {"from_its_crystal_eV": -3.11, "charge_correction_in_that_eV": 3.07, "film's_bonds_changed": {"broken": {"Al–O": 15}, "made": {"Al–O": 13}}, "guest's_Bader_charge_e": 2.73, "cell's_moment_μB": 0, "atoms_within_3.6_Å_of_the_guest_xyz": "O 0.30 1.91 -0.34; O -1.33 -0.55 -1.41; O 1.23 -0.31 -1.68; O 1.64 0.06 1.37; O 0.56 -2.07 0.25; O -0.66 -1.05 2.05; O -1.20 1.44 1.59; Al 1.30 -1.65 1.82; Al -0.18 -0.83 -2.85; Al -2.87 -1.00 -0.68; Al 0.10 2.87 1.21; Al -0.88 0.41 3.04; Al 0.98 -2.92 -1.17; Al 3.24 0.50 0.75; Al 1.67 2.81 -1.09; Al -1.66 -2.51 1.72; O -3.47 0.36 0.12; O 3.07 1.73 -0.49; Al -2.97 1.64 1.11"}, "cell 4": {"from_its_crystal_eV": -2.32, "charge_correction_in_that_eV": 3.08, "film's_bonds_changed": {"broken": {"Al–O": 17}, "made": {"Al–O": 18}}, "neighbours_Å": "O 2.08, O 2.08, O 2.10, O 2.12, O 2.33, O 2.40, O 2.95", "guest's_Bader_charge_e": 2.78, "cell's_moment_μB": 0, "atoms_within_3.6_Å_of_the_guest_xyz": "O -0.32 0.49 2.00; O 0.28 -1.88 0.84; O -1.88 -0.89 -0.34; O 1.88 -0.14 -0.97; O -1.04 0.90 -1.88; O 0.64 2.28 0.38; O 2.13 -0.43 1.99; Al -0.33 2.27 1.88; Al -2.60 0.25 -1.50; Al 1.82 -1.38 -2.29; O 0.74 -2.72 -1.79; Al 0.72 -0.35 3.27; Al 1.97 -2.17 1.69; Al 3.34 0.95 -0.66; Al -0.63 -2.77 2.17"}}}}, "charges_with_no_value": {"+1": "In r²SCAN an electron lies in the film, away from the guest, in most or all of the cells."}, "doubts": ["Some of these results are doubtful; see the notes after them."], "notes_on_the_results": {"doubts": ["At charge 0 in cell 3, in r²SCAN, r²SCAN+rVV10, PBEsol, HSE06 and DD-PBE0, an electron lies in the film, away from the guest.", "At charge 0, the cells' sites rank quite differently in PBEsol and DD-PBE0 than in r²SCAN, so the mean there is probably too high, and its levels unsure.", "At charge +2 in cell 2, the film ends 0.31 eV lower in r²SCAN once the guest is taken out again, and that gain isn't counted.", "At charge +2, the cells' sites rank quite differently in PBEsol and DD-PBE0 than in r²SCAN, so the mean there is probably too high, and its levels unsure.", "At charge +3 in cell 3, the charge may only just stay at the guest, as it didn't in the search's first look, which can have been at another site.", "At charge +3, the cells' sites rank quite differently in PBEsol than in r²SCAN, so the mean there is probably too high, and its levels unsure.", "At charge +4, the cells' sites rank quite differently in PBEsol than in r²SCAN, so the mean there is probably too high, and its levels unsure."]}, "run_times": ["the guest's starting places, by geometry alone, 4 runs: 6 to 7 s each on 4 vCPUs (AMD EPYC 9755).", "relaxations with a learned potential, and not DFT, 40 runs (111 atoms): 7 to 28 s each on one shared H100.", "relaxations at each charge, in r²SCAN at the searches' cutoff, in our DFT code, 4 runs (111 atoms): 102 to 157 s each on one H100.", "relaxations at each charge, in r²SCAN at the searches' cutoff, in our DFT code, 22 runs (111 atoms): 157 to 1,270 s each on 4 vCPUs (AMD EPYC 9755).", "relaxations of the film with the guest taken out, in r²SCAN at the searches' cutoff, in our DFT code, 16 runs (110 atoms): 145 to 1,372 s each on 4 vCPUs (AMD EPYC 9755).", "single points in r²SCAN, with the search for lower states, in our DFT code, 16 runs (110 atoms): 72 to 248 s each on 8 vCPUs (AMD EPYC 9755).", "single points in r²SCAN, then r²SCAN+rVV10, then PBEsol, with the search for lower states, in our DFT code, 24 runs (110 to 111 atoms): 32 to 270 s each on 8 vCPUs (AMD EPYC, AMD EPYC 9755).", "single points in HSE06, then DD-PBE0, with the search for lower states, in our DFT code, 4 runs (110 atoms): 12 to 19 s each on one H200.", "single points in HSE06, then DD-PBE0, with the search for lower states, in our DFT code, 19 runs (111 atoms): 14 to 35 s each on one H100.", "single points in HSE06, then DD-PBE0, with the search for lower states, in our DFT code (111 atoms): 543 s on 16 vCPUs (AMD EPYC 9755).", "the free atom in r²SCAN, in our DFT code (1 atoms): 132 s on 8 vCPUs (AMD EPYC).", "the free atom in r²SCAN+rVV10, in our DFT code (1 atoms): 177 s on 8 vCPUs (AMD EPYC).", "the free atom in PBEsol, in our DFT code (1 atoms): 54 s on 8 vCPUs (AMD EPYC).", "the free atom in HSE06, in our DFT code (1 atoms): 108 s on 8 vCPUs (AMD EPYC).", "the free atom in DD-PBE0, in our DFT code (1 atoms): 275 s on 8 vCPUs (AMD EPYC 9755).", "the guest's own crystal, relaxed in r²SCAN, in our DFT code (2 atoms): 23 s on 8 vCPUs (AMD EPYC).", "the guest's own crystal, relaxed in r²SCAN+rVV10, in our DFT code (2 atoms): 26 s on 8 vCPUs (AMD EPYC).", "the guest's own crystal, relaxed in PBEsol, in our DFT code (2 atoms): 13 s on 8 vCPUs (AMD EPYC)."]}